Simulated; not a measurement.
{"material": "amorphous La₄₂Ta₃₁Ge₂₇ oxide", "nominal_atomic_percent": {"Ge": 9.17, "La": 14.26, "O": 66.04, "Ta": 10.53}, "how_its_cells_were_made": "The learned potential PET-MAD-S 1.6 cooled 6 melts of about 98 atoms (starting temperature 3900 to 4400 K) at 86 to 96 K/ps, with its pressure corrected to DFT's, to 45% of their starting temperature, and then to 300 K in a few ps. VASP, in r²SCAN+rVV10 without spin, then relaxed each glass's atoms and volume at 0 K. Springs kept the hot anions from pairing. So fast a quench leaves more disorder than a real glass has, and the composition may really crystallise or unmix.", "cell": "Number 3 of 6. One cell's values scatter about the glass's.", "atoms_in_the_cell": {"Ge": 9, "La": 15, "O": 68, "Ta": 11}, "structure": {"method": "A learned potential's quench, last relaxed in r²SCAN+rVV10 by our DFT code.", "cubic_cell_side_angstrom": 11.321, "positions_angstrom": {"Ge": [[11.17, 3.06, 0.08], [2.75, 8.54, 2.44], [5.97, 5.6, 1.67], [0.82, 1.15, 9.54], [4.56, 2.95, 2.88], [3.41, 6.73, 5.4], [5.7, 8.02, 3.81], [6.46, 8.72, 8.0], [0.07, 0.26, 4.89]], "La": [[9.57, 0.81, 2.37], [2.15, 5.21, 2.39], [4.14, 0.22, 8.85], [8.05, 10.12, 5.4], [10.08, 4.48, 8.6], [7.23, 2.45, 0.13], [3.87, 6.17, 9.56], [9.75, 9.98, 10.12], [2.61, 2.93, 6.54], [5.61, 10.58, 1.43], [7.41, 5.66, 5.68], [2.18, 1.16, 1.98], [1.54, 8.95, 7.45], [9.81, 5.03, 2.2], [7.47, 6.77, 10.47]], "O": [[1.05, 8.71, 3.02], [7.4, 4.67, 1.25], [5.32, 9.28, 5.08], [2.71, 7.69, 0.86], [9.2, 7.17, 0.82], [3.65, 0.02, 3.91], [10.24, 2.97, 3.54], [1.41, 5.99, 9.97], [3.24, 7.39, 6.98], [4.19, 10.32, 10.81], [1.04, 3.45, 1.32], [0.64, 1.73, 5.62], [0.61, 1.2, 0.05], [6.12, 4.02, 6.66], [4.04, 4.01, 8.28], [0.37, 6.27, 1.39], [9.88, 6.91, 9.62], [1.68, 10.72, 9.74], [6.6, 6.55, 3.03], [8.52, 11.0, 7.48], [7.26, 8.89, 0.7], [9.67, 2.49, 7.29], [8.03, 8.65, 8.95], [6.86, 1.76, 7.53], [8.14, 2.87, 5.22], [9.73, 7.33, 3.26], [2.65, 10.14, 1.51], [9.75, 4.87, 5.45], [2.17, 1.59, 8.47], [9.69, 0.81, 4.97], [0.5, 0.34, 3.21], [8.19, 0.57, 10.14], [5.4, 2.03, 9.77], [5.73, 10.23, 7.63], [2.43, 5.23, 5.54], [2.92, 8.34, 9.46], [0.9, 7.5, 5.43], [4.58, 8.7, 2.59], [9.6, 2.59, 0.79], [5.65, 7.51, 8.91], [4.59, 4.55, 2.03], [0.27, 10.0, 5.52], [7.38, 8.08, 6.61], [0.25, 2.94, 9.67], [4.68, 1.72, 1.65], [0.41, 3.92, 6.57], [10.92, 6.4, 7.32], [5.37, 6.53, 0.35], [2.93, 2.99, 3.5], [2.97, 7.15, 3.71], [5.73, 3.18, 4.12], [10.4, 4.78, 11.06], [10.61, 9.0, 8.16], [0.5, 8.6, 10.89], [9.69, 9.97, 1.15], [7.38, 0.7, 1.69], [8.3, 5.97, 7.8], [8.02, 3.12, 9.27], [9.65, 9.81, 3.62], [6.39, 0.46, 4.96], [3.11, 10.57, 6.69], [0.32, 5.34, 3.82], [10.58, 0.57, 8.94], [5.17, 6.69, 5.04], [7.19, 8.98, 3.35], [4.54, 1.53, 6.31], [6.1, 4.84, 9.76], [9.65, 8.06, 5.77]], "Ta": [[10.94, 8.48, 4.22], [0.36, 5.63, 5.66], [0.03, 6.71, 10.92], [5.86, 3.45, 8.59], [4.49, 10.97, 5.46], [10.18, 2.87, 5.41], [6.45, 2.25, 5.67], [8.63, 1.26, 8.43], [9.39, 7.65, 7.64], [8.68, 8.63, 1.95], [2.43, 9.34, 10.93]]}}, "density": {"method": "The volume that VASP's r²SCAN+rVV10 gave after the learned potential's quench.", "known_error": "It was 4% from the measured density (root mean square) in 45 oxide glasses and dense films.", "g_per_cm3": 6.66}, "thermal_conductivity": {"method": "Calculated by the harmonic theory of Allen and Feldman, in r²SCAN+rVV10 without spin, by our plane-wave PAW DFT code. That relaxed the cell's atoms again at its volume, to 0.003 eV/Å, and found its force constants by perturbation theory, at 500 eV and Γ. They were interpolated to 4×4×4 wavevectors, with the long-ranged forces of the Born charges. A mode's diffusivity sums its couplings to the others by the heat flux, and we gave that sum's delta function a Gaussian's standard deviation of 0.98 meV, which is four spacings of the lower half of the modes. The modes have Bose–Einstein statistics, and the structure is frozen at every temperature. Anharmonicity, the long free paths of sound waves, any electrons' heat and a film's interfaces are left out.", "known_error": "It usually reads low, and it failed its check on films. For about 55 bulk oxide glasses at room temperature, it gave a median 0.8 of the measured value, and 0.65 to 1.1 for eight in ten. About a quarter of those were measured as diffusivities, which we multiplied by our own heat capacities. For 19 oxide and nitride films the median was 0.8 too, but that range was 0.5 to 1.6, and it predicted the changes between one laboratory's films no better than assuming none. In–Zn and In–Ga–Zn oxides read 0.45 to 0.75, and no oxide of Hf or Zr could be checked. Other temperatures are nearly unchecked, and the cold values can be much lower still, as Si₃N₄'s was at 100 K.", "at_300_k_w_per_m_k": 0.727, "along_x_y_and_z_at_300_k_w_per_m_k": [0.711, 0.773, 0.697], "by_temperature_w_per_m_k": {"100 K": 0.395, "150 K": 0.524, "200 K": 0.616, "250 K": 0.681, "300 K": 0.727, "400 K": 0.784, "500 K": 0.816, "600 K": 0.836}}, "dielectric_response": {"method": "Perturbation theory in r²SCAN+rVV10 by our DFT code, on a shifted 2×2×2 mesh, with the ions' part from the harmonic modes at Γ. One soft mode can dominate that part in a cell.", "known_error": "These weren't themselves checked against measurements. In 356 oxide cells both constants were a median 2% above those of a method in VASP, whose static constant erred by about 25% against measured oxides. That one was 1.6 to 1.8 times too high for five of nine films with much La or Zr, and only 0.4 to 0.6 of the four highest measured constants, those of Nb₂O₅, SrTa₂O₆, LaLuO₃ and a bismuth borate.", "electronic_dielectric_constant": 4.06, "static_dielectric_constant": 20.1, "mean_born_charges_e": {"Ge": 3.66, "La": 4.31, "O": -2.35, "Ta": 5.64}}, "run_times": ["r²SCAN+rVV10 relaxation, perturbation theory with a field and Allen–Feldman sums in our DFT code (103 atoms): 702 s on 16 vCPUs (AMD EPYC)."]}